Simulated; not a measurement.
{"formula": "Tl2Ac2HfS6", "space_group": "C2/m", "property": "effective masses", "method": {"name": "r²SCAN+rVV10 without spin–orbit coupling or phonons, as the bare bands' conductivity masses, averaged over each edge's carriers at 300 K", "program": "The DFT code and BoltzTraP2 26.3.1", "known_error": "In our tests against HSE06 with spin–orbit coupling, r²SCAN's mean masses were 8% off for the electrons of 12 semiconductors and 13% off for the holes of nine, which were mostly too light."}, "notes": ["A carrier's mass is the harmonic mean over directions.", "The distance to the next band is the least at one k-point, among the states within 0.1 eV of the edge.", "Spin–orbit coupling on its heavy atoms can change the masses markedly.", "Coordinates of k are in the reciprocal axes of the conventional cell.", "The remaining notes are on the crystal's structure and ground state.", "The gap in r²SCAN+rVV10 is typically 20 to 30% too narrow, by our tests."], "values": {"electron_mass_mₑ": 0.63, "electron_masses_by_direction_mₑ": {"along b": 0.52, "along a": 0.54, "normal to the ab plane": 1.0}, "electron_density_of_states_mass_mₑ": 0.99, "effective_density_of_conduction_states_at_300_K_per_cm3": 2.5e+19, "conduction_bottom_at": "near k = (0.67, 0, −0.4)", "distance_to_the_next_conduction_band_eV": 0.36, "hole_mass_mₑ": 0.58, "hole_masses_by_direction_mₑ": {"at 6° from the normal to the ab plane": 0.33, "along b": 0.77, "at 6° from a": 1.3}, "hole_density_of_states_mass_mₑ": 0.65, "effective_density_of_valence_states_at_300_K_per_cm3": 1.3e+19, "valence_top_at": "zone-boundary point k = (0, 0, 0.5)", "distance_to_the_next_valence_band_eV": 0.78}, "structure": {"cell": {"a": 7.332, "b": 12.443, "c": 7.643, "beta": 108.4}, "sites": [["Tl", "4g", 0, 0.1687, 0], ["Ac", "4h", 0, 0.3344, 0.5], ["Hf", "2c", 0, 0, 0.5], ["S", "4i", 0.2172, 0, 0.2909], ["S", "8j", 0.2146, 0.147, 0.7001]], "relaxed_in": "r²SCAN+rVV10", "starting_structure": "a calculated one from the Alexandria database"}, "ground_state": {"method": "r²SCAN+rVV10", "program": "dft", "energy_above_hull_meV_per_atom": 114, "magnetic_order": "none"}, "run_times": {"this_property": ["r²SCAN+rVV10 single point with band energies, 6 runs (11 atoms, 30 k-points): from 29 s (bands at 55 k-points) to 81 s (bands at 320 k-points) on 16 vCPUs (Intel Xeon), summing to 5.7 min.", "r²SCAN+rVV10 single point with band energies (11 atoms, 30 k-points, bands at 1 k-point): 41 s on 4 vCPUs (Intel Xeon).", "BoltzTraP2, band interpolation and Boltzmann transport (11 atoms, 3 bands, 674 irreducible k-points): 22 s on 4 vCPUs (Intel Xeon).", "Together these used 95 vCPU-minutes."]}}